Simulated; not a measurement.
{"formula": "SrOsTeO6", "space_group": "P312", "property": "refractive index and optical absorption", "method": {"name": "r²SCAN by independent particles, moved to HSE06's gap, without excitons, local fields, phonons or spin–orbit coupling", "program": "dft", "known_error": "We have no test on magnets, and in our tests on 54 other crystals with direct gaps over 1.2 eV, it missed the refractive index measured below the gap by 3% on average."}, "notes": ["In a magnet one shift for all transitions is crude, and those within an ion's own shell, which colour many such crystals, are missing. If p, d or f levels of Os and Te form a band edge, spin–orbit coupling mixes them, which can brighten a weak or forbidden transition, though not one that parity forbids, and can shrink the spread between polarisations.", "Spin–orbit coupling, which is left out, may change the gap and this spectrum.", "The onsets share the error of HSE06's gap. In our one test on a magnet of a 4d or 5d metal HSE06's gap was about 2 eV wider than the measured one, and in 44 magnetic insulators of 3d metals it missed by 0.7 eV on average.", "The remaining notes are on the crystal's structure and ground state.", "The ground state's two gaps alone don't show whether spin–orbit coupling has inverted the bands.", "With spin–orbit coupling a gap in r²SCAN is usually too narrow, unless the bands are inverted, so it needn't be nearer the real one than the gap without.", "The magnetic orders were compared without spin–orbit coupling, which is strong on Os, and can change which is lowest.", "r²SCAN can choose the wrong magnetic order, or give one to a crystal that really has none."], "caution": "Some of these results are doubtful; see the notes after them.", "structure": {"cell": {"a": 5.301, "c": 5.33}, "sites": [["Sr", "1a", 0, 0, 0], ["Os", "1d", "1/3", "2/3", 0.5], ["Te", "1f", "2/3", "1/3", 0.5], ["O", "6l", 0.0026, 0.3722, 0.7012]], "relaxed_in": "r²SCAN", "starting_structure": "a calculated one from the Alexandria database"}, "values": {"refractive_index_at_long_wavelengths": 4.0, "electronic_permittivity": 16.0, "refractive_index_at_589_nm": 2.22, "refractive_index_at_589_nm_by_polarisation": {"across c": 2.29, "along c": 2.09}, "birefringence_at_long_wavelengths": 2.626, "birefringence_at_589_nm": 0.198, "abbe_number": null, "onset_of_direct_absorption_at_1_per_μm_eV": 0.41, "onset_above_band_gap_eV": 0.0, "onset_of_direct_absorption_at_10_per_μm_eV": 0.47, "direct_absorption_at_589_nm_per_μm": 0.58, "efficiency_of_an_ideal_solar_cell_0.5_μm_thick_by_direct_absorption_percent": 8.6}, "ground_state": {"method": "r²SCAN", "program": "dft", "energy_above_hull_meV_per_atom": 24, "magnetic_order": "antiferromagnetic"}, "notes_on_the_results": {"notes": ["Every transition is moved down by 0.15 eV, which makes the least direct gap 0.41 eV, as in HSE06. That is also its band gap.", "The transition across r²SCAN's least direct gap is weak: its Kane energy 2|p|²/m is 0.34 eV, as a mean over polarisations (0.52 across c and 0.00 along c). No transition at that point up to 3.0 eV higher has a mean Kane energy of 1 eV. But absorption is strong just above that gap, so the transition across the least direct gap doesn't describe the edge.", "Some polarisation reaches 1 per μm at 0.41 eV, and at 1.19 eV all of them do, a spread of 0.77 eV. By axis, it is first reached at 0.41 eV across c and 1.19 eV along c.", "Up to 7 eV, the mean ε₂, smoothed by 0.1 eV, has peaks of 21 at 0.7 eV, 4.5 at 2.4 eV and 2.1 at 3.6 eV.", "Light of 589 nm lies above the direct gap, so the index there is the real part of a complex one, which we haven't tested and which can change fast with the wavelength. The mean index doesn't rise from 656 nm to 486, where it is 1.96 and 1.82, so it has no Abbe number.", "Sunlight (AM1.5G) offers 66.9 mA/cm² above the band gap of 0.41 eV, of which a film 500 nm thick on a mirror, with no reflection at its front, absorbs 56.9. With only the radiative loss of a perfect absorber with that gap, a film's efficiency would be 8.6%.", "Where absorption is strong near so narrow a direct gap, a small error in that gap changes the index greatly, even at long wavelengths. So the index, the permittivity and any birefringence may be far off.", "HSE06 can hold up moments and open a false gap in a compound of a 4d or 5d metal that is really a metal, as many ruthenates and molybdates are.", "The remaining notes are on the crystal's structure and ground state.", "Without a U, the gap in r²SCAN of a compound with moments on an open d shell can be several times too narrow.", "By the formula's charges, its Os has four 5d electrons, and in an octahedron spin–orbit coupling usually leaves such an ion with no moment (J = 0). So the real crystal may well have no moments on Os, and no order of them. In our tests K₂OsBr₆ and Ba₂YIrO₆ kept their moments even with the coupling, though both are really non-magnetic (Warzanowski et al., doi:10.1103/PhysRevB.108.125120, 2023; and Hammerath et al., arXiv:1707.06027, 2017)."]}, "run_times": {"this_property": ["HSE06 single point with band energies, 2 runs (18 atoms, 32 k-points, bands at 3 k-points, spin-polarised): 46 to 71 s each on 16 vCPUs (AMD EPYC).", "PBEsol+U single point, 2 runs (18 atoms, 12 k-points, spin-polarised): 6 s each on 4 vCPUs (AMD EPYC).", "PBEsol+U search for the lowest filling of the orbitals (18 atoms, 12 k-points, spin-polarised, light settings): 45 s on 4 vCPUs (AMD EPYC).", "r²SCAN single point with independent-particle optics (18 atoms, 192 k-points, 154 bands, k·p interpolation between the k-points, spin-polarised): 98 s on 16 vCPUs (Intel Xeon).", "r²SCAN single point with independent-particle optics (18 atoms, 192 k-points, 1 k-point for the optics, 44 empty bands, spin-polarised): 34 s on 16 vCPUs (Intel Xeon).", "Together these used 70 vCPU-minutes."]}}